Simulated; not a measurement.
{"formula": "Ni8Si2P", "space_group": "Immm", "property": "plasma frequency and Fermi velocity", "method": {"name": "r²SCAN", "program": "The DFT code and BoltzTraP2 26.3.1", "known_error": "In our tests on 28 metals, its plasma frequencies missed the measured ones by 13% in the median and were mostly too high, most of all in the magnets Fe and FeSn, at 1.7 and 2.6 times the measured."}, "notes": ["BoltzTraP2 interpolated the bands from 770 irreducible k-points. The sums over the Fermi surface are at 300 K, without spin–orbit coupling. The plasma frequency is Drude's, unscreened. All electrons are taken to have one mean free path λ, which isn't calculated. Correlations that make electrons heavier are left out."], "structure": {"cell": {"a": 3.627, "b": 6.343, "c": 10.289}, "sites": [["Ni", "4g", 0, 0.3112, 0], ["Ni", "4i", 0, 0, 0.137], ["Ni", "8l", 0, 0.2264, 0.3394], ["Si", "4j", 0.5, 0, 0.3111], ["P", "2b", 0, 0.5, 0.5]], "relaxed_in": "r²SCAN", "starting_structure": "a calculated one from the Alexandria database"}, "values": {"plasma_frequency_eV": 3.51, "rms_fermi_velocity_1e5_m_per_s": 3.29, "resistivity_times_mean_free_path_1e-16_ohm_m2": 14.4, "lowest_plasma_frequency_eV": 2.93, "highest_plasma_frequency_eV": 3.97, "resistivity_times_mean_free_path_along_best_axis_1e-16_ohm_m2": 10.5, "resistivity_times_mean_free_path_along_worst_axis_1e-16_ohm_m2": 20.4}, "ground_state": {"method": "r²SCAN", "program": "dft", "energy_above_hull_meV_per_atom": 91, "magnetic_order": "none"}, "notes_on_the_results": {"notes": ["The plasma frequency is 3.97 eV along b, 3.56 along c and 2.93 along a, with a root mean square of 3.51. On their own k-mesh, these sums have 0.47 states per eV and atom at the Fermi level.", "The resistivity times λ is 10.5 × 10⁻¹⁶ Ω m² along b, 15.5 along c and 20.4 along a, with a harmonic mean of 14.4.", "The remaining notes are on the crystal's structure and ground state.", "Another structure of this formula, one from Alexandria in space group C2/m, lies 50 meV per atom below the crystal."]}, "run_times": {"this_property": ["r²SCAN single point with band energies, 5 runs (11 atoms, 384 k-points): from 9 s (bands at 120 k-points) to 36 s (bands at 770 k-points) on 16 vCPUs (Intel Xeon), summing to 92 s.", "BoltzTraP2, band interpolation and Boltzmann transport, 3 runs (11 atoms, 6 bands): from 6 s (120 irreducible k-points) to 7 s (283 irreducible k-points) on 4 vCPUs (AMD EPYC), summing to 19 s.", "Together these used 26 vCPU-minutes."]}}